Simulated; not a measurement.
{"formula": "NaTlOsF6", "space_group": "P312", "property": "electric field gradients and quadrupole couplings", "method": {"name": "r²SCAN", "program": "dft", "known_error": "These runs use the DFT code's usual PAW data, as the ground state did."}, "notes": ["The gradients are for atoms at rest. Vzz is the tensor's principal value of largest size. A coupling is the size of eQVzz/h, for the isotope's tabulated quadrupole moment Q (Stone, IAEA, INDC(NDS)-0833, 2021).", "Spin–orbit coupling is left out, which can move the gradients at and beside Tl and Os. In our tests it moved some heavy elements' by next to nothing, and Bi's in Bi₂Se₃ by over half.", "We haven't compared a gradient at Tl and Os with measurement, so the known error doesn't cover it.", "The gradient at Os depends on how its open d shell is filled, which spin–orbit coupling, left out here, can change. In our tests on four salts of Fe with nearly degenerate d orbitals, the splittings were mostly 1.6 to 3 times too large.", "The remaining notes are on the crystal's structure and ground state.", "The magnetic orders were compared without spin–orbit coupling, which is strong on Os, and can change which is lowest.", "r²SCAN can choose the wrong magnetic order, or give one to a crystal that really has none."], "caution": "The crystal's structure or ground state is in some doubt; see the notes after the results.", "values": {"sites": {"Na": {"Vzz_1e21_V_per_m2": 0.78, "asymmetry": 0.04, "isotope": "23Na", "quadrupole_coupling_size_MHz": 1.95, "highest_NQR_line_MHz": 0.976}, "Tl": {"Vzz_1e21_V_per_m2": -4.9, "asymmetry": 0.01}, "Os": {"Vzz_1e21_V_per_m2": 38.7, "asymmetry": 0.18, "Vzz_axis": "towards a neighbouring F", "isotope": "189Os", "quadrupole_coupling_size_MHz": 805, "highest_NQR_line_MHz": 405}, "F": {"Vzz_1e21_V_per_m2": 13.9, "asymmetry": 0.47}}}, "structure": {"cell": {"a": 5.754, "c": 5.74}, "sites": [["Na", "1a", 0, 0, 0], ["Tl", "1d", "1/3", "2/3", 0.5], ["Os", "1e", "2/3", "1/3", 0], ["F", "6l", 0.3775, 0.0566, 0.8118]], "relaxed_in": "r²SCAN", "starting_structure": "a calculated one from the Alexandria database"}, "ground_state": {"method": "r²SCAN", "program": "dft", "energy_above_hull_meV_per_atom": 47, "magnetic_order": "ferromagnetic", "kind_of_order_is_decided_in_this_method": false}, "notes_on_the_results": {"notes": ["By Löwdin's projections in the DFT code, Os's d orbitals hold 5.71 electrons, and dxy + dx²−y² − (dxz + dyz)/2 − dz² is +0.74, with z along the axis of Vzz. These counts move charge from anions to cations, so they compare only between sites with like neighbours, and to about 0.03 electron. A positive imbalance makes Vzz more positive, but uneven p orbitals, which aren't counted, often outweigh it.", "The gradients are those of the magnetic state, whose order, uneven filling of the orbitals or slight distortion can give a site a gradient or an asymmetry that the structure's symmetry forbids. Where it makes a site's atoms differ, the largest is given. Vzz runs from +12.1 to +13.9 at F. An NQR line leaves out the hyperfine field of that order, which would split it.", "The remaining notes are on the crystal's structure and ground state.", "The magnetic order is undecided, since the lowest states are too close to rank with confidence.", "The gap depends on the order: in r²SCAN and on the same k-points, another state, with opposed spins and no net moment, has a gap that is 0.07 eV wider.", "A distortion to a lower symmetry strains the crystal by up to 1.2% and shifts atoms by up to 0.08 Å, which is averaged out in the structure that is given.", "Without a U, the gap in r²SCAN of a compound with moments on an open d shell can be several times too narrow."]}, "run_times": {"this_property": ["r²SCAN single point with electric field gradients (9 atoms, 240 k-points, spin-polarised): 87 s on 4 vCPUs (Intel Xeon).", "r²SCAN single point (9 atoms, 240 k-points, spin-polarised): 49 s on 16 vCPUs (Intel Xeon).", "Together these used 19 vCPU-minutes."]}}